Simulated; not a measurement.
{"material": "amorphous Sb₂₇Se₃₈Te₃₅", "nominal_atomic_percent": {"Sb": 27.0, "Se": 38.0, "Te": 35.0}, "how_its_cells_were_made": "A learned potential (a NEP) cooled 6 melts of about 100 atoms (starting temperature 1200 K) at 0.7 K/ps, under 0.3 GPa, and another, PET-MAD, annealed them. VASP, in r²SCAN+rVV10 without spin, then relaxed each glass's atoms and volume at 0 K. The melts were cooled under a load, which was chosen to bring six trial glasses near their measured densities. So fast a quench leaves more disorder than a real glass has, and the composition may really crystallise or unmix.", "cells": 6, "density": {"method": "The volume that VASP's r²SCAN+rVV10 gave after the learned potential's quench.", "known_error": "It was about 4% under the measured density in 32 chalcogenide glasses and films.", "g_per_cm3": 5.46}, "thermal_conductivity": {"method": "Calculated by the harmonic theory of Allen and Feldman, in r²SCAN+rVV10 without spin, by our plane-wave PAW DFT code. That relaxed each cell's atoms again at its volume, to 0.003 eV/Å, and found its force constants by perturbation theory, at 300 eV and Γ. They were interpolated to 4×4×4 wavevectors. The long-ranged forces of the Born charges are left out in every cell, where the filled and empty levels at that k-point, which may be a defect's, lie within 0.5 eV, and the levels there are smeared by 0.05 eV. A mode's diffusivity sums its couplings to the others by the heat flux, and we gave that sum's delta function a Gaussian's standard deviation of 0.28 to 0.31 meV, which is four spacings of the lower half of the modes. The modes have Bose–Einstein statistics, and the structure is frozen at every temperature. Anharmonicity, the long free paths of sound waves, any electrons' heat and a film's interfaces are left out.", "known_error": "It usually reads low, and it failed its check on changes. For about 35 chalcogenide glasses and films at room temperature, it gave a median of about 0.75 of the measured value, and 0.6 to 1.15 for eight in ten. Most bulk selenides read about 0.7, as did Ge₂Sb₂Te₅, the best-measured film, while one laboratory's films and two Te-rich glasses mostly read high. It followed the changes among bulk Ge–Ga–Se glasses, but among like tellurides it did worse than assuming none. Other temperatures are unchecked, and many such glasses soften or crystallise below 600 K.", "numerical_tests": "In tests on about ten chalcogenide cells, another k-point moved the value at 300 K by up to 4%, and the recommended 500 eV by about 1% at most. Leaving out the Born charges' forces lowered it by 2 to 6%. VASP's force constants, with our own sum, gave 7% more in one cell. Twice the atoms moved GeSe₂'s by −1 ± 3%.", "cautions": ["Some of these results are doubtful; see the notes after them."], "at_300_k_w_per_m_k": 0.164, "its_standard_error_over_the_cells": 0.004, "by_cell_at_300_k_w_per_m_k": {"1": 0.17, "2": 0.148, "3": 0.168, "4": 0.161, "5": 0.177, "6": 0.157}, "thermal_diffusivity_at_300_k_mm2_per_s": 0.133, "by_temperature_w_per_m_k": {"100 K": 0.152, "150 K": 0.159, "200 K": 0.162, "250 K": 0.163, "300 K": 0.164, "400 K": 0.164, "500 K": 0.165, "600 K": 0.165}, "notes_on_the_results": {"cautions": ["In cells 1, 3, 5 and 6, some interpolated modes away from Γ are imaginary, and are left out."]}}, "minimum_thermal_conductivity": {"method": "Cahill and Pohl's formula, for comparison, with the speeds of sound from Voigt's averages of VASP's r²SCAN+rVV10 elastic constants. For those a learned potential proposed how the ions follow a strain.", "known_error": "It reads high. For about 35 chalcogenides, the value at 300 K was a median 1.3 times the measured one, and 1.1 to 2.1 for eight in ten. Such cells' Young's moduli average about 14% under the measured ones, so the speeds are probably a little low.", "longitudinal_and_transverse_speeds_km_per_s": [2.26, 1.21], "at_300_k_w_per_m_k": 0.25, "at_high_temperature_w_per_m_k": 0.25}, "thermodynamics": {"method": "Our harmonic sums over the same r²SCAN+rVV10 modes of our DFT code, at constant volume.", "known_error": "They weren't checked against measurements. They leave out anharmonicity, expansion, the glass transition and the configurational entropy.", "heat_capacity_j_per_g_k": {"100 K": 0.188, "150 K": 0.209, "200 K": 0.218, "250 K": 0.223, "300 K": 0.226, "400 K": 0.228, "500 K": 0.229, "600 K": 0.23}, "vibrational_entropy_at_300_k_j_per_k_and_mole_of_atoms": 48.0, "zero_point_energy_mev_per_atom": 19.2}, "vibrations": {"method": "Our sums over the same harmonic r²SCAN+rVV10 modes and Allen–Feldman diffusivities of our DFT code, with the cells pooled. A participation ratio is 1 where all atoms share a mode's energy equally.", "known_error": "They weren't checked against measurements. In four cells of various glasses, VASP's wavenumbers agreed within about 5 cm⁻¹ (root mean square). So small a cell describes the lowest band poorly, and overstates a localised mode's participation ratio.", "columns": ["per cent of the modes", "their mean diffusivity in mm²/s", "per cent of the conductivity at 300 K", "their mean participation ratio at Γ"], "by_wavenumber_per_cm": {"0 to 20": [3.6, 0.497, 13.7, 0.38], "20 to 40": [11.6, 0.281, 25.1, 0.48], "40 to 60": [14.9, 0.199, 22.7, 0.48], "60 to 80": [14.2, 0.144, 15.7, 0.45], "80 to 100": [11.9, 0.1, 9.1, 0.36], "100 to 120": [7.4, 0.069, 3.9, 0.24], "120 to 140": [6.2, 0.051, 2.4, 0.17], "140 to 160": [7.4, 0.045, 2.5, 0.18], "160 to 180": [7.7, 0.043, 2.4, 0.17], "180 to 200": [6.3, 0.028, 1.3, 0.14], "200 to 220": [7.0, 0.024, 1.2, 0.12], "220 to 240": [1.7, 0.007, 0.1, 0.06], "240 to 260": [0.1, 0.0, 0.0, 0.02]}}, "run_times": ["r²SCAN+rVV10 relaxation, perturbation theory and Allen–Feldman sums in our DFT code, 6 runs (97 to 103 atoms): 964 to 3,317 s each on 16 vCPUs (AMD EPYC)."]}